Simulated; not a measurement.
{"formula": "MnFe5Ni6", "space_group": "Cmmm", "property": "magnetocrystalline anisotropy and orbital moments", "method": {"name": "r²SCAN with spin–orbit coupling, in the projected form, by second variation, summed by tetrahedra", "program": "dft", "known_error": "On 20 ferromagnetic metals in our tests, given their measured structures and orders, it had the measured easy direction for 16 and the anisotropy constant within a factor of two for 10, but another order can reverse its sign. r²SCAN has no unique form for spins that can tilt. On 60 random magnets with small cells, in the DFT code but with smearing, older PAW data and coarser k-meshes, the spin–orbit part in its multicollinear form, which we trust less, differed from the projected form's by a median of 21%, and had the other sign for 6. In the projected form, second variation came within 10% of self-consistent runs for 56 of the 58 of those that had both."}, "notes": ["The anisotropy field is 2K/M, the magnetic hardness is √(K/μ₀M²), and the bound on the energy product is for a coercivity as large as that field.", "The anisotropy is for 0 K, and includes the dipolar energy. We haven't tested the orbital moments against measurements.", "An element's sites are numbered as they come in the structure.", "The remaining notes are on the crystal's structure and ground state.", "r²SCAN puts the magnetic metals Cr, Fe and Co too low in energy beside many of their compounds, so one that has been made can seem unstable, most of all where that element is among its competing phases.", "r²SCAN can give a metal moments that are too large, or that the real one lacks, and can choose the wrong order."], "structure": {"cell": {"a": 3.615, "b": 10.837, "c": 6.957}, "sites": [["Mn", "2a", 0, 0, 0], ["Fe", "2d", 0, 0, 0.5], ["Fe", "4i", 0, 0.328, 0], ["Fe", "4j", 0, 0.3342, 0.5], ["Ni", "4l", 0, 0.5, 0.2493], ["Ni", "8n", 0, 0.1675, 0.2535]], "relaxed_in": "r²SCAN", "starting_structure": "a calculated one from the Alexandria database"}, "values": {"anisotropy_constant_MJ_per_m3": 0.084, "anisotropy_energy_meV_per_magnetic_atom": 0.0059, "easy_axis": "c", "hard_axis": "b", "direction_is_clear_of_the_k_point_error": true, "anisotropy_field_T": 0.11, "magnetic_hardness_parameter": 0.17, "bound_on_the_energy_product_kJ_per_m3": 158, "spin_magnetisation_T": 1.89, "orbital_moments_μB": {"spins along c": {"Mn": 0.012, "Fe1": 0.053, "Fe2": 0.055, "Fe3": 0.054, "Ni1": 0.046, "Ni2": 0.043}, "spins along a": {"Mn": 0.013, "Fe1": 0.048, "Fe2": 0.051, "Fe3": 0.051, "Ni1": 0.044, "Ni2": 0.044}}}, "ground_state": {"method": "r²SCAN", "program": "dft", "energy_above_hull_meV_per_atom": 30, "magnetic_order": "ferromagnetic"}, "notes_on_the_results": {"notes": ["Spin–orbit coupling is added to the collinear state by second variation. In r²SCAN the spin moments within atomic spheres are Mn 3.52, Fe1 3.00, Fe2 2.96, Fe3 2.98, Ni1 0.80, Ni2 0.79 μB. The magnetic atoms are taken to be those of Mn, Fe1, Fe2, Fe3, Ni1 and Ni2.", "The easiest direction is c. Spins along a cost 0.0059 meV per magnetic atom more, and along b, the hardest, 0.0196. The barrier between the first two is K = 0.084 MJ/m³, to within about 0.032 from the k-points and how they are summed.", "In meV per magnetic atom, the energy along a less that along c is made of +0.0282 from spin–orbit coupling in second variation with smearing, −0.0046 from removing the smearing and −0.0177 from the dipolar fields between the atoms (without a sample's shape). Half the change in each element's spin–orbit energy is Mn −0.0064, Fe +0.0436, Ni −0.0101. That splits what two elements cause together equally between them, and would add up to the first part if second order were exact.", "Orbital moments are means over a site's atoms, projected on orthogonalised (Löwdin) atomic orbitals, in second variation, and positive where parallel to the atom's spin.", "The dipolar part is summed over the spin density of the run without spin–orbit coupling. It leaves out each atom's field on itself, taking an atom to be all the points that lie nearest to it. With touching spheres as the atoms, it would be −0.0175 meV per magnetic atom, in place of −0.0177.", "In its projected form, r²SCAN sees the spin density only along the direction that is being tested, so a tilt of the spins away from that direction has no exchange field.", "The finest k-mesh has 2,400 points. The directions' energies are summed on it by tetrahedra, which have no smearing but converge more slowly with the k-mesh. The density, the spin and orbital moments and the elements' shares have a Gaussian smearing of 0.1 eV. The PAW data and the cutoff, of 561 eV, are the defaults of the DFT code."]}, "run_times": {"this_property": ["r²SCAN single point (12 atoms, 300 k-points, spin-polarised): 54 s on 8 vCPUs (Intel Xeon).", "NumPy and SciPy, dipolar sum over the spin density: 12 s on 8 vCPUs (Intel Xeon).", "r²SCAN single point with force-theorem magnetic anisotropy, continued from the converged state (12 atoms, 300 k-points, 2,400-point k-mesh for the non-self-consistent bands, spin-polarised): 10 min on 8 vCPUs (Intel Xeon).", "Together these used 90 vCPU-minutes."]}}